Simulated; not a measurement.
{"formula": "BaSrPd2In4", "space_group": "Amm2", "property": "plasma frequency and Fermi velocity", "method": {"name": "r²SCAN", "program": "The DFT code and BoltzTraP2 26.3.1", "known_error": "In our tests on 28 metals, its plasma frequencies missed the measured ones by 13% in the median and were mostly too high, most of all in the magnets Fe and FeSn, at 1.7 and 2.6 times the measured."}, "notes": ["BoltzTraP2 interpolated the bands from 1145 irreducible k-points. The sums over the Fermi surface are at 300 K, without spin–orbit coupling. The plasma frequency is Drude's, unscreened. All electrons are taken to have one mean free path λ, which isn't calculated. Correlations that make electrons heavier are left out."], "values": {"plasma_frequency_eV": 3.8, "rms_fermi_velocity_1e5_m_per_s": 6.13, "resistivity_times_mean_free_path_1e-16_ohm_m2": 22.2, "lowest_plasma_frequency_eV": 3.71, "highest_plasma_frequency_eV": 3.9, "resistivity_times_mean_free_path_along_best_axis_1e-16_ohm_m2": 21.4, "resistivity_times_mean_free_path_along_worst_axis_1e-16_ohm_m2": 22.8}, "structure": {"cell": {"a": 8.04, "b": 4.56, "c": 11.341}, "sites": [["Ba", "2a", 0, 0, 0], ["Sr", "2b", 0.5, 0, 0.1068], ["Pd", "2a", 0, 0, 0.275], ["Pd", "2b", 0.5, 0, 0.8314], ["In", "4c", 0.1988, 0, 0.714], ["In", "4c", 0.3102, 0, 0.3918]], "relaxed_in": "r²SCAN", "starting_structure": "a calculated one from the Open Quantum Materials Database"}, "ground_state": {"method": "r²SCAN", "program": "dft", "energy_above_hull_meV_per_atom": 8, "magnetic_order": "none"}, "notes_on_the_results": {"notes": ["The plasma frequency is 3.90 eV along b, 3.79 along a and 3.71 along c, with a root mean square of 3.80. On their own k-mesh, these sums have 0.38 states per eV and atom at the Fermi level.", "The resistivity times λ is 21.4 × 10⁻¹⁶ Ω m² along b, 22.3 along a and 22.8 along c, with a harmonic mean of 22.2."]}, "run_times": {"this_property": ["r²SCAN single point with band energies (8 atoms, 240 k-points, bands at 70 k-points): 40 s on 4 vCPUs (AMD EPYC).", "r²SCAN single point with band energies, 6 runs (8 atoms, 240 k-points): from 16 s (bands at 172 k-points) to 41 s (bands at 1,145 k-points) on 16 vCPUs (AMD EPYC), summing to 2.6 min.", "BoltzTraP2, band interpolation and Boltzmann transport, 4 runs (8 atoms, 6 bands): from 4 s (70 irreducible k-points) to 10 s (1,145 irreducible k-points) on 4 vCPUs (Intel Xeon), summing to 25 s.", "Together these used 46 vCPU-minutes."]}}